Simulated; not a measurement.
{"formula": "Hf2Cu", "space_group": "I4/mmm", "property": "an error bar on a formation energy", "method": {"name": "BEEF-vdW's ensemble, starting from the crystal as relaxed in r²SCAN", "program": "VASP 6.6.1", "settings": {"compare": "elements"}, "run_in": "BEEF-vdW", "as_run": ["Energies in BEEF-vdW, by VASP. Each spread is one standard deviation over its ensemble of functionals, with the structures and densities held.", "The crystal was relaxed again in BEEF-vdW, without spin, as its ground state had no moments, and its volume grew by 2.3%."], "by_quantity": ["formation energy: BEEF-vdW, with its ensemble's spread"], "in_general": "The crystal, its elements and competing phases are relaxed in BEEF-vdW, which has an ensemble of variants (Wellendorff et al., 2012). All variants are GGAs with the same dispersion, so their spread misses shared errors. Of our 124 nonmagnetic compounds, 65% had a measured enthalpy within one spread. BEEF-vdW's formation enthalpies averaged 0.18 eV per atom too shallow for insulators, 0.12 for carbides, nitrides and borides, and about right for intermetallics. VASP gives the energies, their parts, forces and stresses, and ASE makes the ensemble's members from the parts. Our own scripts step the structures to their minima, take differences between phases, and work out the members' spread and shares."}, "notes": ["Energies in BEEF-vdW, by VASP. Each spread is one standard deviation over its ensemble of functionals, with the structures and densities held.", "It wasn't set against any competing phase."], "structure": {"cell": {"a": 3.159, "c": 11.143}, "sites": [["Hf", "4e", 0, 0, 0.344], ["Cu", "2a", 0, 0, 0]], "relaxed_in": "r²SCAN", "starting_structure": "a measured one from the Crystallography Open Database"}, "values": {"formation_energy_in_BEEF-vdW_in_eV_per_atom": -0.161, "spread_of_the_formation_energy_over_BEEF-vdW's_ensemble_in_eV_per_atom": 0.024}, "notes_on_the_results": {"notes": ["The crystal was relaxed again in BEEF-vdW, without spin, as its ground state had no moments, and its volume grew by 2.3%.", "Formation energy: −0.161 eV per atom, with a spread of 0.024, from hcp Hf (space group P6_3/mmc) and fcc Cu (space group Fm-3m)."], "on_the_method": {"uncertainty_of_the_calculation": {"formation energy": "0.02 eV per atom"}}}, "run_times": {"this_calculation": ["VASP, BEEF-vdW single point (3 atoms, 100 k-points, light settings): 14 s on 16 vCPUs (AMD EPYC).", "The learned potential PET-OMat, finite-difference Hessian to precondition DFT's relaxation, 2 runs (3 atoms): 9 to 12 s each on 4 vCPUs.", "VASP, BEEF-vdW relaxation, 2 runs (3 atoms, 3 steps): 70 s (400 k-points) and 3.0 min (1,944 k-points) on 16 vCPUs (AMD EPYC).", "VASP, BEEF-vdW single point with its error ensemble, 3 runs: from 12 s (1 atom, 20×20×20 k-mesh) to 77 s (2 atoms, 3,179 k-points) on 16 vCPUs, summing to 2.3 min.", "Together these used 1.8 vCPU-hours."]}}